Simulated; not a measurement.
{"formula": "InAs", "space_group": "F-43m", "property": "an insulator's quasiparticle gap, as photoemission measures it", "method": {"name": "G₀W₀, starting from the crystal as relaxed in r²SCAN+rVV10", "program": "dft", "settings": {"start": "HSE06"}, "as_run": ["G₀W₀ from HSE06, by the DFT code, on the structure that r²SCAN+rVV10 relaxed in the DFT code, with the screening's full dependence on frequency and without spin–orbit coupling or phonons."], "by_quantity": ["band gap, least direct gap: G₀W₀ from HSE06"], "in_general": "One step of many-body perturbation theory corrects a starting functional's band edges for screened exchange and correlation. Excitons, phonons and spin–orbit coupling, which usually lower absorption edges, are left out. Started from r²SCAN it averaged 0.1 eV above 24 simple solids' measured gaps, and started from HSE06 0.3, scattering by 0.2. From r²SCAN, shallow filled d levels left gaps too narrow, by 1.4 eV in CuCl and 0.5 in ZnO, probably partly because our basis is incomplete. The DFT code calculates the quasiparticle levels. Our own scripts extrapolate them in plane waves and k-points, interpolate the corrections onto the crystal's denser bands, and for heavy atoms may estimate spin–orbit coupling from its effect in r²SCAN."}, "notes": ["G₀W₀ from HSE06, by the DFT code, on the structure that r²SCAN+rVV10 relaxed in the DFT code, with the screening's full dependence on frequency and without spin–orbit coupling or phonons."], "values": {"band_gap_by_G₀W₀_from_HSE06_in_eV": 0.51, "least_direct_gap_by_G₀W₀_from_HSE06_in_eV": 0.51, "excess_of_the_least_direct_gap_over_the_band_gap_by_G₀W₀_from_HSE06_in_eV": 0}, "structure": {"cell": {"a": 6.083}, "sites": [["In", "4a", 0, 0, 0], ["As", "4c", 0.25, 0.25, 0.25]], "relaxed_in": "r²SCAN+rVV10", "starting_structure": "a measured one from the Crystallography Open Database"}, "notes_on_the_results": {"notes": ["Band gap by G₀W₀: 0.51 eV, direct, at Γ.", "In HSE06, G₀W₀'s two edge states lie 0.43 eV apart. With bare exact exchange in place of HSE06's exchange and correlation they would lie 4.7 eV apart, so screening takes back 4.2 eV. The quasiparticles' weights Z are 0.75 at the top and 0.77 at the bottom.", "Convergence: 343 k-points, with the screening and the empty bands cut off at 100 eV, give an unconverged 0.55 eV. Extrapolating the mesh, from 125 and 343 points, changes that by +0.01 eV. Extrapolating the basis, by runs with harder PAW files and cutoffs of up to 600 eV on a coarser mesh, changes it by −0.05 eV. The numerical error is about ±0.06 eV, mostly from the basis.", "Spin–orbit coupling on In can narrow the gap by tenths of an eV or more where its p or d states form a band edge, above all a degenerate one. It leaves r²SCAN with little or no gap, so its effect isn't estimated."], "on_the_method": {"caveats": ["The numerical error is about ±0.06 eV, mostly from the basis."], "uncertainty_of_the_calculation": {"band gap": "0.06 eV"}}}, "run_times": {"this_calculation": ["G₀W₀@HSE06 quasiparticle energies with their ground state, 3 runs (2 atoms, 142 bands, 100 eV screening cutoff): from 24 s (2×2×2 k-mesh) to 9.2 min (7×7×7 k-mesh) on 4 vCPUs (Intel Xeon), summing to 12 min.", "G₀W₀@HSE06 quasiparticle energies with their ground state, 3 runs (2 atoms, 2×2×2 k-mesh): from 72 s (554 bands, 260 eV screening cutoff) to 4.1 min (1,896 bands, 600 eV screening cutoff) on 16 vCPUs (Intel Xeon), summing to 6.6 min.", "r²SCAN+rVV10 single point with band energies (2 atoms, 7×7×7 k-mesh, bands at 19 k-points): 7 s on 4 vCPUs (Intel Xeon).", "r²SCAN single point, 2 runs (2 atoms): 3 s (6×6×6 k-mesh) and 4 s (9×9×9 k-mesh) on 4 vCPUs (Intel Xeon).", "r²SCAN single point with band energies, 4 runs (2 atoms, 7×7×7 k-mesh): from 2 s (bands at 1 k-point) to 7 s (bands at 83 k-points) on 4 vCPUs (Intel Xeon), summing to 16 s.", "r²SCAN+SOC single point with band energies (2 atoms, 7×7×7 k-mesh, with a search for the band edges over many further k-points): 33 s on 4 vCPUs (Intel Xeon).", "Together these used 2.7 vCPU-hours."]}}